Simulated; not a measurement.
{"formula": "MoRh3Ga2", "space_group": "P4/mmm", "property": "plasma frequency and Fermi velocity", "method": {"name": "r²SCAN", "program": "The DFT code and BoltzTraP2 26.3.1", "known_error": "In our tests on 28 metals, its plasma frequencies missed the measured ones by 13% in the median and were mostly too high, most of all in the magnets Fe and FeSn, at 1.7 and 2.6 times the measured."}, "notes": ["BoltzTraP2 interpolated the bands from 588 irreducible k-points. The sums over the Fermi surface are at 300 K, without spin–orbit coupling. The plasma frequency is Drude's, unscreened. All electrons are taken to have one mean free path λ, which isn't calculated. Correlations that make electrons heavier are left out."], "structure": {"cell": {"a": 2.861, "c": 10.131}, "sites": [["Mo", "1a", 0, 0, 0], ["Rh", "1d", 0.5, 0.5, 0.5], ["Rh", "2h", 0.5, 0.5, 0.1836], ["Ga", "2g", 0, 0, 0.3412]], "relaxed_in": "r²SCAN", "starting_structure": "a calculated one from the Alexandria database"}, "values": {"plasma_frequency_eV": 4.64, "rms_fermi_velocity_1e5_m_per_s": 4.72, "resistivity_times_mean_free_path_1e-16_ohm_m2": 13.9, "lowest_plasma_frequency_eV": 4.22, "highest_plasma_frequency_eV": 4.83, "resistivity_times_mean_free_path_along_best_axis_1e-16_ohm_m2": 13.3, "resistivity_times_mean_free_path_along_worst_axis_1e-16_ohm_m2": 15.3}, "ground_state": {"method": "r²SCAN", "program": "dft", "energy_above_hull_meV_per_atom": 16, "magnetic_order": "none"}, "notes_on_the_results": {"notes": ["The plasma frequency is 4.83 eV in the ab plane and 4.22 along c, with a root mean square of 4.64. On their own k-mesh, these sums have 0.51 states per eV and atom at the Fermi level.", "The resistivity times λ is 13.3 × 10⁻¹⁶ Ω m² in the ab plane and 15.3 along c, with a harmonic mean of 13.9."]}, "run_times": {"this_property": ["r²SCAN single point with band energies, 4 runs (6 atoms, 512 k-points): from 11 s (bands at 98 k-points) to 21 s (bands at 320 k-points) on 4 vCPUs (AMD EPYC), summing to 68 s.", "r²SCAN single point with band energies (6 atoms, 512 k-points, bands at 588 k-points): 8 s on 16 vCPUs (AMD EPYC).", "BoltzTraP2, band interpolation and Boltzmann transport, 3 runs (6 atoms, 8 bands): from 17 s (588 irreducible k-points) to 21 s (98 irreducible k-points) on 4 vCPUs (AMD EPYC), summing to 57 s.", "Together these used 10 vCPU-minutes."]}}